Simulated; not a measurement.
{"material": "an amorphous solid of 63.3% In₂O₃, 13.0% SnO₂, 23.7% ZnO by moles", "nominal_atomic_percent": {"In": 31.43, "O": 59.47, "Sn": 3.22, "Zn": 5.89}, "how_its_cells_were_made": "The learned potential PET-MAD-S 1.6 cooled 6 melts of about 102 atoms (starting temperature 3100 to 3400 K) at 69 to 210 K/ps, with its pressure corrected to DFT's, to 45% of their starting temperature, and then to 300 K in a few ps. VASP, in r²SCAN+rVV10 without spin, then relaxed each glass's atoms and volume at 0 K. Springs kept the hot anions from pairing. So fast a quench leaves more disorder than a real glass has, and the composition may really crystallise or unmix.", "cell": "Number 4 of 6. One cell's values scatter about the glass's.", "atoms_in_the_cell": {"In": 32, "O": 60, "Sn": 3, "Zn": 6}, "structure": {"method": "A learned potential's quench, last relaxed in r²SCAN+rVV10 by our DFT code.", "cubic_cell_side_angstrom": 10.938, "positions_angstrom": {"In": [[8.72, 10.68, 10.37], [7.8, 10.93, 7.23], [0.83, 4.65, 9.14], [4.76, 0.87, 1.81], [0.4, 0.68, 1.34], [8.32, 3.32, 8.93], [5.5, 5.24, 6.17], [2.74, 10.35, 7.32], [10.71, 6.99, 4.58], [9.99, 3.37, 1.07], [4.65, 3.47, 9.04], [10.7, 8.84, 7.14], [7.69, 8.41, 4.69], [2.68, 2.67, 6.62], [10.43, 10.7, 4.57], [2.32, 5.44, 4.46], [9.53, 8.6, 1.89], [7.9, 1.16, 2.84], [6.54, 4.05, 0.6], [7.84, 5.37, 3.71], [2.25, 9.23, 3.72], [2.23, 3.61, 1.16], [0.8, 9.18, 9.98], [5.18, 3.09, 3.68], [4.71, 6.58, 2.64], [2.08, 1.73, 3.92], [3.65, 9.4, 0.39], [3.63, 6.29, 10.52], [10.72, 1.42, 7.44], [5.41, 0.47, 9.52], [8.55, 5.94, 7.07], [5.97, 8.39, 8.1]], "O": [[1.67, 8.61, 7.96], [3.29, 7.42, 3.97], [0.63, 8.17, 2.64], [6.38, 2.44, 9.62], [4.32, 4.98, 4.28], [2.03, 10.69, 0.01], [2.74, 3.55, 10.05], [7.96, 8.86, 0.49], [4.31, 9.57, 8.9], [9.84, 9.02, 9.06], [3.71, 9.95, 5.5], [3.6, 1.33, 8.14], [5.25, 5.04, 10.25], [5.97, 8.23, 3.39], [10.42, 10.0, 0.54], [4.59, 7.18, 6.85], [10.19, 7.18, 0.4], [7.01, 6.46, 5.43], [3.48, 2.51, 2.45], [8.73, 9.97, 3.46], [4.06, 4.14, 7.19], [6.29, 2.47, 1.89], [9.0, 1.28, 8.79], [1.39, 0.92, 5.93], [1.08, 0.14, 8.58], [4.01, 1.46, 10.76], [1.32, 6.35, 6.0], [9.54, 5.2, 5.21], [2.37, 6.01, 8.92], [0.62, 9.01, 5.16], [9.05, 1.27, 1.08], [7.52, 7.12, 8.61], [9.81, 4.9, 8.48], [2.93, 5.62, 1.53], [2.08, 7.84, 0.12], [0.68, 5.56, 3.16], [3.9, 1.97, 5.03], [6.75, 3.8, 4.77], [3.59, 10.12, 2.38], [0.73, 2.63, 2.37], [9.61, 1.57, 4.02], [1.19, 2.86, 8.09], [9.45, 2.74, 6.38], [1.34, 3.5, 4.97], [9.32, 7.72, 6.14], [5.63, 10.4, 0.54], [6.59, 9.38, 6.24], [9.7, 10.64, 6.54], [6.38, 1.31, 6.65], [7.13, 4.35, 7.47], [8.9, 7.2, 3.36], [7.07, 10.2, 9.02], [8.46, 4.11, 10.84], [6.02, 0.72, 3.64], [9.1, 3.88, 2.9], [6.33, 5.34, 2.25], [0.54, 2.12, 10.74], [0.58, 4.8, 0.37], [4.82, 7.65, 0.73], [1.09, 0.04, 3.2]], "Sn": [[0.93, 6.58, 1.38], [10.23, 3.43, 4.57], [2.18, 1.5, 9.72]], "Zn": [[7.49, 2.8, 6.2], [4.75, 8.31, 5.15], [5.18, 0.38, 5.37], [2.63, 6.99, 7.28], [6.34, 8.83, 1.51], [8.76, 7.55, 10.02]]}}, "density": {"method": "The volume that VASP's r²SCAN+rVV10 gave after the learned potential's quench.", "known_error": "It was 4% from the measured density (root mean square) in 45 oxide glasses and dense films.", "g_per_cm3": 6.83}, "thermal_conductivity": {"method": "Calculated by the harmonic theory of Allen and Feldman, in r²SCAN+rVV10 without spin, by our plane-wave PAW DFT code. That relaxed the cell's atoms again at its volume, to 0.003 eV/Å, and found its force constants by perturbation theory, at 500 eV and Γ. They were interpolated to 4×4×4 wavevectors, with the long-ranged forces of the Born charges. A mode's diffusivity sums its couplings to the others by the heat flux, and we gave that sum's delta function a Gaussian's standard deviation of 0.99 meV, which is four spacings of the lower half of the modes. The modes have Bose–Einstein statistics, and the structure is frozen at every temperature. Anharmonicity, the long free paths of sound waves, any electrons' heat and a film's interfaces are left out.", "known_error": "It usually reads low, and it failed its check on films. For about 55 bulk oxide glasses at room temperature, it gave a median 0.8 of the measured value, and 0.65 to 1.1 for eight in ten. About a quarter of those were measured as diffusivities, which we multiplied by our own heat capacities. For 19 oxide and nitride films the median was 0.8 too, but that range was 0.5 to 1.6, and it predicted the changes between one laboratory's films no better than assuming none. In–Zn and In–Ga–Zn oxides read 0.45 to 0.75, and no oxide of Hf or Zr could be checked. Other temperatures are nearly unchecked, and the cold values can be much lower still, as Si₃N₄'s was at 100 K.", "at_300_k_w_per_m_k": 0.823, "along_x_y_and_z_at_300_k_w_per_m_k": [0.857, 0.793, 0.818], "by_temperature_w_per_m_k": {"100 K": 0.459, "150 K": 0.605, "200 K": 0.706, "250 K": 0.776, "300 K": 0.823, "400 K": 0.879, "500 K": 0.909, "600 K": 0.927}}, "dielectric_response": {"method": "Perturbation theory in r²SCAN+rVV10 by our DFT code, on a shifted 2×2×2 mesh, with the ions' part from the harmonic modes at Γ. One soft mode can dominate that part in a cell.", "known_error": "These weren't themselves checked against measurements. In 356 oxide cells both constants were a median 2% above those of a method in VASP, whose static constant erred by about 25% against measured oxides. That one was 1.6 to 1.8 times too high for five of nine films with much La or Zr, and only 0.4 to 0.6 of the four highest measured constants, those of Nb₂O₅, SrTa₂O₆, LaLuO₃ and a bismuth borate.", "electronic_dielectric_constant": 4.6, "static_dielectric_constant": 18.3, "mean_born_charges_e": {"In": 3.27, "O": -2.16, "Sn": 4.06, "Zn": 2.2}}, "notes_on_the_results": {"remarks": ["1 of the 6 melts showed Bragg peaks at first, and ended amorphous only when cooled again, faster."]}, "run_times": ["r²SCAN+rVV10 relaxation, perturbation theory with a field and Allen–Feldman sums in our DFT code (101 atoms): 735 s on 16 vCPUs (AMD EPYC)."]}